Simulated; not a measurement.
{"material": "amorphous Sn₆₄Zn₂₅Ge₁₁ oxide", "family": "amorphous oxide semiconductors", "design": {"base": "Sn", "second": "Zn", "second_percent": 25, "third": "Ge", "third_percent": 11, "fourth": null, "fourth_percent": 0}, "nominal_atomic_percent": {"Ge": 4.0, "O": 63.64, "Sn": 23.27, "Zn": 9.09}, "method": "One cell of this glass, which learned potentials quenched from the melt and DFT then relaxed. One cell's values scatter about the glass's. Springs kept the hot anions from pairing. So fast a quench leaves more disorder than a real glass has, and the composition may really crystallise or unmix. VASP then calculated the cells in r²SCAN+rVV10 at one k-point, without spin. A cell counts as relaxed if no force is over 0.15 eV/Å. A learned potential proposes how the ions follow a strain or a field, and directions in which it slides are pinned. That can leave one cell's modulus a fifth too high. The moduli are Voigt's averages, an upper bound. Neighbours are counted within 1.32 times the cation's usual distance to its three nearest anions, and their means are over the cations. The mean bond length averages each kind of bond's median. The formation energy is from the elements' crystals and molecules, whose runs had their own cutoff and k-meshes, with no correction. The electrons' responses are plain r²SCAN's. ε∞ is from our DFT code, by perturbation theory on a 3×3×3 mesh, with the cells as VASP had relaxed them. The ions' part of κ is VASP's, with Born charges from a finite field at one k-point. The spectrum is VASP's, of independent electrons on a 3×3×3 mesh, with the empty bands raised by HSE06's shift. Tauc's line is fitted where α is 30,000 to 200,000 per cm, and no gap is given where it ends well below the cells' lowest transitions. The index is at 633 nm, from our DFT code's ε∞, with that spectrum's dispersion.", "check_against_measurements": {"summary": "Against measurements on dense films and bulk glasses of oxides and oxynitrides, this method's mean error, and its root-mean-square error in a change, were: density 1% low and 5% (45 cases); Young's modulus 18% low and 21% (29 cases); index 1% high and 3% (34 cases); dielectric constant κ 3% low and 37% (76 cases); Tauc gap 13% low and 23% (31 cases, and 1 with no value). Over amorphous materials of all sorts, they were 1% high and 2% for 50 bond lengths, and 1% high and 13% for 53 coordination numbers. No formation energy or thermal conductivity was compared. Those cases had ε∞ from VASP's finite field at one k-point, so the index and κ with our DFT code's ε∞ haven't been compared with measurements.", "properties": {"density": {"bar": "met", "least_change_taken_as_resolved": "12%"}, "Young's modulus": {"bar": "missed, with an error in a change of 21% (23% among films), against a bar of 11% and 64% for predicting no change", "least_change_taken_as_resolved": "26%"}, "refractive index": {"bar": "missed, with an error in a change of 4.1% among films, against a bar of 3.5% and 19% for predicting no change", "least_change_taken_as_resolved": "7%"}, "dielectric constant κ": {"bar": "missed, with an error in a change of 37% (45% among films), against a bar of 15% and 90% for predicting no change", "least_change_taken_as_resolved": "57%"}, "mean bond length": {"bar": "missed, with an error in a change of 2.7% among films, against a bar of 2% and 22% for predicting no change", "least_change_taken_as_resolved": "4%"}, "mean coordination number": {"bar": "missed, with an error in a change of 13% (15% among films), against a bar of 10% and 69% for predicting no change", "least_change_taken_as_resolved": "17%"}}}, "atoms_in_the_cell": {"Ge": 4, "O": 63, "Sn": 23, "Zn": 9}, "density_g_per_cm3": 6.251, "youngs_modulus_gpa": 131.097, "mean_coordination": 5.528, "mean_bond_length_angstrom": 2.036, "formation_energy_ev_per_atom": -1.725, "static_dielectric_constant": 13.667, "refractive_index": 2.1, "bulk_modulus_gpa": 116.384, "shear_modulus_gpa": 49.951, "electronic_dielectric_constant": 4.205, "hse06_gap_between_levels_at_gamma_ev": 2.426, "failures": [], "structure_from_the_learned_potential": {"cubic_cell_side_angstrom": 10.709, "positions_angstrom": {"Ge": [[5.491, 4.478, 10.258], [1.151, 10.58, 6.131], [2.291, 3.595, 0.886], [5.221, 9.58, 5.703]], "O": [[0.592, 6.602, 6.582], [2.12, 1.042, 5.107], [4.281, 5.638, 2.334], [8.113, 9.35, 10.516], [7.856, 7.155, 8.683], [5.672, 2.003, 3.58], [3.949, 2.642, 6.657], [1.631, 7.423, 0.876], [1.234, 5.042, 9.346], [7.104, 0.986, 8.752], [0.525, 1.703, 2.977], [5.96, 9.257, 1.451], [3.893, 8.685, 10.535], [6.039, 3.792, 1.119], [10.009, 8.578, 1.66], [5.762, 9.045, 8.976], [6.382, 10.345, 4.511], [1.157, 6.93, 3.611], [3.685, 0.26, 1.937], [6.437, 2.993, 6.762], [3.378, 5.306, 7.22], [3.377, 6.815, 4.944], [1.806, 8.926, 5.846], [9.377, 3.438, 1.058], [3.278, 4.03, 4.612], [7.038, 6.855, 1.332], [0.464, 3.924, 4.896], [2.212, 10.606, 7.784], [9.1, 2.954, 8.19], [1.524, 9.793, 2.866], [1.348, 10.173, 10.538], [3.494, 4.462, 10.678], [8.92, 9.614, 7.235], [5.994, 4.346, 4.451], [10.408, 10.153, 4.947], [6.158, 5.618, 7.058], [4.861, 0.01, 6.972], [4.545, 0.552, 9.545], [8.453, 9.679, 3.313], [2.399, 7.747, 8.609], [1.199, 4.577, 1.964], [5.241, 6.258, 10.014], [3.225, 2.837, 2.193], [8.998, 7.434, 5.577], [4.306, 8.219, 7.029], [6.623, 8.532, 6.153], [6.588, 1.007, 1.152], [10.497, 8.303, 9.087], [3.654, 8.144, 2.342], [8.086, 1.02, 5.86], [9.65, 5.445, 3.283], [1.565, 3.033, 7.784], [4.044, 9.708, 4.417], [4.916, 3.444, 8.936], [0.129, 1.074, 6.921], [9.681, 0.466, 1.223], [8.437, 4.218, 5.662], [8.473, 2.534, 3.301], [10.06, 0.726, 9.388], [1.453, 2.425, 10.599], [9.969, 6.252, 0.183], [9.462, 5.501, 7.587], [7.247, 4.566, 9.626]], "Sn": [[4.904, 3.787, 2.812], [7.759, 4.386, 7.656], [6.435, 10.432, 10.302], [5.049, 7.275, 1.131], [10.062, 9.733, 10.55], [8.946, 0.985, 7.715], [10.293, 10.5, 2.966], [8.284, 9.63, 5.287], [9.445, 7.626, 7.536], [9.951, 5.595, 5.341], [2.552, 8.414, 4.017], [2.603, 9.401, 1.121], [1.018, 6.886, 9.81], [4.775, 4.427, 6.074], [5.286, 1.692, 7.969], [0.025, 6.681, 1.981], [7.301, 2.664, 4.868], [6.076, 7.441, 7.895], [10.266, 3.473, 2.909], [2.025, 2.898, 5.849], [2.53, 7.069, 6.742], [5.522, 0.116, 2.717], [3.721, 9.531, 8.646]], "Zn": [[10.268, 2.031, 0.194], [10.671, 4.054, 8.359], [2.423, 1.197, 3.096], [8.057, 6.19, 10.504], [7.672, 2.583, 1.395], [1.316, 1.225, 8.866], [2.626, 5.56, 3.482], [7.905, 8.57, 1.732], [2.934, 4.162, 8.756]]}}, "structure_relaxed_by_dft": {"cubic_cell_side_angstrom": 10.704, "positions_angstrom": {"Ge": [[5.483, 4.475, 10.253], [1.147, 10.574, 6.131], [2.285, 3.601, 0.876], [5.217, 9.563, 5.708]], "O": [[0.594, 6.595, 6.569], [2.126, 1.034, 5.101], [4.28, 5.641, 2.334], [8.108, 9.351, 10.512], [7.85, 7.156, 8.686], [5.669, 2.001, 3.585], [3.959, 2.639, 6.635], [1.64, 7.409, 0.876], [1.237, 5.027, 9.366], [7.101, 0.982, 8.741], [0.519, 1.707, 2.995], [5.955, 9.25, 1.45], [3.888, 8.678, 10.524], [6.027, 3.787, 1.126], [10.014, 8.576, 1.657], [5.76, 9.054, 8.969], [6.382, 10.33, 4.512], [1.153, 6.928, 3.615], [3.691, 0.264, 1.932], [6.448, 2.987, 6.767], [3.371, 5.303, 7.214], [3.388, 6.811, 4.942], [1.805, 8.915, 5.844], [9.369, 3.447, 1.06], [3.275, 4.027, 4.601], [7.031, 6.847, 1.334], [0.465, 3.927, 4.896], [2.194, 10.591, 7.784], [9.095, 2.951, 8.188], [1.517, 9.787, 2.861], [1.35, 10.157, 10.525], [3.503, 4.469, 10.674], [8.934, 9.612, 7.23], [5.992, 4.351, 4.45], [10.404, 10.141, 4.945], [6.154, 5.614, 7.061], [4.843, 0.017, 6.962], [4.534, 0.564, 9.54], [8.453, 9.672, 3.308], [2.396, 7.74, 8.604], [1.19, 4.583, 1.956], [5.233, 6.266, 9.995], [3.22, 2.837, 2.185], [8.989, 7.434, 5.569], [4.301, 8.219, 7.026], [6.627, 8.523, 6.171], [6.588, 1.008, 1.155], [10.493, 8.3, 9.082], [3.651, 8.137, 2.343], [8.09, 1.017, 5.847], [9.645, 5.452, 3.283], [1.579, 3.034, 7.78], [4.042, 9.699, 4.414], [4.915, 3.436, 8.928], [0.131, 1.098, 6.901], [9.688, 0.475, 1.22], [8.439, 4.228, 5.661], [8.469, 2.536, 3.304], [10.057, 0.723, 9.377], [1.448, 2.418, 10.592], [9.967, 6.248, 0.181], [9.462, 5.505, 7.605], [7.24, 4.556, 9.628]], "Sn": [[4.894, 3.785, 2.818], [7.76, 4.388, 7.665], [6.433, 10.434, 10.296], [5.045, 7.27, 1.131], [10.057, 9.732, 10.543], [8.947, 0.986, 7.703], [10.288, 10.504, 2.967], [8.28, 9.613, 5.285], [9.435, 7.624, 7.535], [9.952, 5.597, 5.336], [2.551, 8.409, 4.014], [2.607, 9.401, 1.122], [1.02, 6.878, 9.803], [4.772, 4.434, 6.07], [5.284, 1.691, 7.96], [0.031, 6.675, 1.978], [7.299, 2.668, 4.874], [6.062, 7.431, 7.914], [10.258, 3.475, 2.911], [2.022, 2.888, 5.842], [2.528, 7.067, 6.736], [5.525, 0.113, 2.721], [3.714, 9.532, 8.643]], "Zn": [[10.244, 2.044, 0.17], [10.676, 4.042, 8.355], [2.425, 1.195, 3.094], [8.059, 6.177, 10.506], [7.664, 2.592, 1.4], [1.33, 1.225, 8.878], [2.619, 5.555, 3.48], [7.903, 8.559, 1.734], [2.94, 4.162, 8.755]]}}, "run_times": ["r²SCAN response to a field in our DFT code, 4 runs (99 atoms): 25 to 31 s each on one H100."]}